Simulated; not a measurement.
{"formula": "Y6Mg5Ag", "space_group": "Cmmm", "property": "optical response and colour of a metal", "method": {"name": "r²SCAN", "program": "dft", "known_error": "In our tests on 21 metals, its reflectance near 633 nm missed the measured one by 4 percentage points in the median, but by 19 to 28 in copper, TiN and AuAl₂, and in an earlier test by 38 in VN."}, "notes": ["The spectrum is that of independent particles, without local fields or spin–orbit coupling. The free electrons' damping isn't calculated, but taken as 0.1 eV. The transitions between bands are smeared by 0.1 eV, and their lifetimes, which would smooth peaks and dips, are left out.", "A reflectance is a flat surface's at normal incidence, and the colour is that of its mirror reflection in daylight. They and ε are means over polarisations. The film is free-standing and has that mean ε, and the sunlight is AM1.5G. The sphere is far smaller than the wavelength, and a value for a range is a mean over photon energy.", "The lowest plasmon is taken as the first energy at which ε₁ rises through zero with an ε₂ under 2, or under 5 if that zero is sharp. The strongest peak of energy loss can lie far higher. Over 8 eV ε₁ often grazes zero, so the plasmon can be many eV wide, and another zero could have counted. Its energy hasn't been tested against measurement."], "structure": {"cell": {"a": 5.356, "b": 16.077, "c": 7.537}, "sites": [["Y", "4k", 0, 0, 0.2591], ["Y", "8n", 0, 0.3378, 0.2543], ["Mg", "2b", 0.5, 0, 0], ["Mg", "4i", 0, 0.1688, 0], ["Mg", "4j", 0, 0.1734, 0.5], ["Ag", "2c", 0.5, 0, 0.5]], "relaxed_in": "r²SCAN", "starting_structure": "a calculated one from the Alexandria database"}, "values": {"unscreened_plasma_energy_of_free_electrons_eV": 2.91, "least_unscreened_plasma_energy_over_polarisations_eV": 2.78, "polarisation_of_plasmon_and_onset": "none, as they are those of the mean ε", "lowest_plasmon_eV": 11.44, "interband_onset_eV": null, "reflectance_percent": {"450 nm": 53, "550 nm": 52, "633 nm": 55, "650 nm": 55}, "permittivity_at_633_nm": {"ε1": -2.9, "ε2": 17}, "interband_ε2": {"0.5 eV": 38, "0.75 eV": 23, "1 eV": 18, "1.25 eV": 18, "1.5 eV": 20, "2 eV": 16, "3 eV": 9.4, "5 eV": 6.3}, "plasmonic_quality_−ε1/ε2_at_633_nm": 0.17, "colour_CIELAB": {"L*": 78, "a*": 2, "b*": 0, "C*": 2}, "sunlight_absorbed_by_an_opaque_piece_percent": 44, "daylight_through_a_10_nm_film_percent": 30, "width_of_hyperbolic_range_eV": 0.0, "absorption_of_a_small_sphere_in_water_um2_per_um3": {"400 to 700 nm": 21, "700 to 1350 nm": 7.3}, "mean_interband_ε2_from_800_to_2500_nm": 21}, "ground_state": {"method": "r²SCAN", "program": "dft", "energy_above_hull_meV_per_atom": 18, "magnetic_order": "none"}, "notes_on_the_results": {"notes": ["The free electrons' plasma energy is 2.91 eV (3.0 along a, 2.9 along b and 2.8 along c). The mean ε₁ first rises through zero at 1.20 eV, but with an ε₂ of 18 that is too damped to count as a plasmon. The lowest zero that is sharp, or has little loss, is the plasmon at 11.44 eV.", "Up to 8 eV, the mean ε₂ of the transitions between bands has a local peak of 6.3 at 5.1 eV. It is already over 1 at 0.3 eV, the lowest energy that is looked at, so no onset is given. A clear window, in which it stays under 1 just above the plasmon, is looked for only where the plasmon lies under 5 eV.", "Between 0.5 and 5 eV, a small sphere of it in water absorbs with its most prominent peak at 4.28 eV, where its cross-section for each volume is 97 μm² per μm³ and ε is −2.1 + 3.9i for the polarisation that absorbs most. The sphere's plasmon needs ε₁ near −3.5 and a small ε₂.", "From 1.48 eV to 1.64 eV, ε₁ is negative for one polarisation and positive for another, and that is the widest of several such stretches. But to count as hyperbolic it has to be larger in size than ε₂ in both, and no such range is 0.05 eV wide. Within that stretch it comes nearest at 1.59 eV, where ε is 0.56 + 20i along a, 0.44 + 20i along b and −0.43 + 19i along c."]}, "run_times": {"this_property": ["r²SCAN single point with independent-particle optics (12 atoms, 192 k-points, 96-point k-mesh for the optics, 188 bands, k·p interpolation between the k-points): 82 s on 4 vCPUs (AMD EPYC)."]}}